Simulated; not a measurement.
{"formula": "CaPd5As2", "space_group": "Immm", "property": "plasma frequency and Fermi velocity", "method": {"name": "r²SCAN", "program": "The DFT code and BoltzTraP2 26.3.1", "known_error": "In our tests on 28 metals, its plasma frequencies missed the measured ones by 13% in the median and were mostly too high, most of all in the magnets Fe and FeSn, at 1.7 and 2.6 times the measured."}, "notes": ["The sums over the Fermi surface are at 300 K, without spin–orbit coupling. The plasma frequency is Drude's, unscreened. All electrons are taken to have one mean free path λ, which isn't calculated. Correlations that make electrons heavier are left out."], "caution": "Some of these results are doubtful; see the notes after them.", "structure": {"cell": {"a": 4.053, "b": 7.219, "c": 9.563}, "sites": [["Ca", "2a", 0, 0, 0], ["Pd", "2d", 0.5, 0, 0.5], ["Pd", "8l", 0, 0.1929, 0.3501], ["As", "4j", 0.5, 0, 0.2472]], "relaxed_in": "r²SCAN", "starting_structure": "a calculated one from the Alexandria database"}, "values": {"plasma_frequency_eV": 3.3, "rms_fermi_velocity_1e5_m_per_s": 3.25, "resistivity_times_mean_free_path_1e-16_ohm_m2": 16.7, "lowest_plasma_frequency_eV": 2.93, "highest_plasma_frequency_eV": 3.62, "resistivity_times_mean_free_path_along_best_axis_1e-16_ohm_m2": 14.4, "resistivity_times_mean_free_path_along_worst_axis_1e-16_ohm_m2": 19.2}, "ground_state": {"method": "r²SCAN", "program": "dft", "energy_above_hull_meV_per_atom": 33, "magnetic_order": "none"}, "notes_on_the_results": {"notes": ["The plasma frequency is 3.62 eV along b, 3.33 along c and 2.93 along a, with a root mean square of 3.30. On their own k-mesh, these sums have 0.69 states per eV and atom at the Fermi level.", "The resistivity times λ is 14.4 × 10⁻¹⁶ Ω m² along b, 17.3 along c and 19.2 along a, with a harmonic mean of 16.7.", "A check of the slopes at some points suggests that the interpolation makes the plasma frequency about 3% too low."]}, "run_times": {"this_property": ["r²SCAN single point with band energies (8 atoms, 320 k-points, bands at 98 k-points): 15 s on 4 vCPUs (AMD EPYC).", "r²SCAN single point with band energies, 24 runs (8 atoms, 320 k-points): from 13 s (bands at 645 k-points) to 24 s (bands at 1,320 k-points) on 16 vCPUs (AMD EPYC), summing to 7.6 min.", "BoltzTraP2, band interpolation and Boltzmann transport, 4 runs (8 atoms): from 4 s (4 bands, 98 irreducible k-points) to 23 s (5 bands, 1,976 irreducible k-points) on 4 vCPUs (AMD EPYC), summing to 37 s.", "BoltzTraP2, band interpolation and Boltzmann transport, 2 runs (8 atoms, 5 bands): 1.7 min (6,141 irreducible k-points) and 11 min (13,200 irreducible k-points) on 32 vCPUs.", "Together these used 8.9 vCPU-hours."]}}